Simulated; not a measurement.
{"formula": "CaAg2NpBr8", "space_group": "P2/m", "property": "relaxed structure and formation energy", "method": {"name": "r²SCAN+rVV10", "program": "dft", "known_error": "On compounds of Pa to Cm in our tests, with or without rVV10, it missed over 50 measured formation enthalpies by 0.07 to 0.08 eV per atom and 147 volumes by 2.2% on average."}, "notes": ["A learned potential took the relaxation's first steps, and DFT finished it. No distortion of lower symmetry was looked for, except any that an order of spins or orbitals brings, so the crystal may be unstable against one.", "In our tests the cohesive energies of 22 transition metals missed by 0.4 eV per atom on average, and a compound carries its elements' errors in proportion.", "In our tests the cohesive energies of Th to Cm missed by up to 1 eV per atom.", "A label such as Br1 counts that element's sites, in the structure's order.", "A partly filled 5f shell has several states in r²SCAN, and a calculation can end in one that is up to 0.1 eV per atom above the lowest, with another gap and another ranking of the magnetic orders.", "The moments on neptunium are the spins alone, without the orbital moment, which opposes the spin and is usually as large or larger. The real moments on neptunium, and their order, may be quite different, or they may vanish.", "Neptunium has no stable isotope, so this crystal is radioactive.", "Its gap is called direct or indirect in the zone of the magnetic cell, which is twice as large as the crystal's primitive cell and folds its bands. r²SCAN puts the filled 5f levels of neptunium too high and the empty ones too low, so the real gap may be much wider than r²SCAN's, as it was by 1.5 to 2 eV in our tests of three dioxides.", "r²SCAN+rVV10 can choose the wrong magnetic order, or give one to a crystal that really has none."], "values": {"formation_energy_eV_per_atom": -1.37, "cohesive_energy_eV_per_atom": 3.48, "band_gap_eV": 0.79, "gap_is_direct": true, "least_direct_gap_eV": 0.79, "density_g_per_cm3": 5.11, "volume_Å3_per_atom": 30.64, "magnetic_order": "antiferromagnetic", "kind_of_order_is_decided_in_this_method": true, "net_moment_μB_per_formula_unit": 0.0, "dimensions_of_bonding": 3, "is_polar": false, "nearest_neighbours_Å": {"Ag–Br": 2.74, "Np–Br": 2.76, "Ca–Br": 2.79}, "neighbours": {"Ag": "6 Br (2 at 2.74, 2 at 2.86 and 2 at 2.95 Å) [AgBr₆ octahedron, angles 81 to 97°]", "Ca": "6 Br (2 at 2.79 and 4 at 2.93 Å) [CaBr₆ octahedron, angles 82 to 98°]", "Np": "6 Br (2 at 2.76 and 4 at 2.78 Å) [NpBr₆ octahedron]", "Br1": "2 Ag at 2.74 Å and 1 Ca at 2.79 Å", "Br2": "1 Np at 2.76 Å and 2 Ag at 2.86 Å", "Br3": "1 Np at 2.78 Å, 1 Ca at 2.93 Å and 1 Ag at 2.95 Å"}}, "structure": {"cell": {"a": 6.445, "b": 8.397, "c": 6.804, "beta": 93.11}, "sites": [["Ag", "2i", 0, 0.2411, 0], ["Ca", "1g", 0.5, 0, 0.5], ["Np", "1h", 0.5, 0.5, 0.5], ["Br", "2m", 0.2443, 0, 0.1552], ["Br", "2n", 0.2421, 0.5, 0.1618], ["Br", "4o", 0.2582, 0.262, 0.6552]], "relaxed_in": "r²SCAN+rVV10", "before_relaxation": {"source": "a calculated one from the Alexandria database", "space_group": "P2/m", "cell": {"a": 6.74, "b": 8.487, "c": 7.034, "beta": 96.04}, "sites": [["Ag", "2i", 0, 0.2414, 0], ["Ca", "1g", 0.5, 0, 0.5], ["Np", "1h", 0.5, 0.5, 0.5], ["Br", "2m", 0.2358, 0, 0.1576], ["Br", "2n", 0.2291, 0.5, 0.1699], ["Br", "4o", 0.2787, 0.2635, 0.6546]]}}, "notes_on_the_results": {"notes": ["Through its 6 Br, Ag shares edges with 2 Ag, and corners with 4 Ca and 4 Np. Through its 6 Br, Ca shares edges with 2 Np, and corners with 8 Ag. Through its 6 Br, Np shares edges with 2 Ca, and corners with 8 Ag.", "The crystal's strongest bonds, judged by their lengths, formed layers before its relaxation, and now form a three-dimensional network. A bond that joins them, Ag–Br, has shortened from 3.23 to 2.95 Å.", "The formation energy is relative to fcc Ag, fcc Ca, α-Np and solid Br₂.", "No energy above the hull was calculated in this method.", "The f electrons can settle in several states here, and a plain start needn't reach the lowest. So after a first relaxation and search of the magnetic orders, the DFT code searched for it, on coarse settings and with no symmetry imposed. The r²SCAN+rVV10 structure and order were then found again, starting from that search's orbitals. A lower state may still exist, as in a larger cell. Each search of the orbitals was also tried with a negligible U, of 10⁻⁶ eV, which can change where it ends. The crystal isn't compared with competing phases, since their orbitals weren't searched in that way. The ground state wasn't run with spin–orbit coupling, since such a run can't be started from chosen orbitals here."]}, "run_times": {"relaxation_and_ground_state": ["The learned potential PET-OMat, first guess at the structure, which DFT may not use (12 atoms): 9 s on 4 vCPUs (AMD EPYC).", "r²SCAN+rVV10 single point, 19 runs (spin-polarised): from 47 s (12 atoms, 36 k-points, light settings) to 11 min (24 atoms, 54 k-points) on 4 vCPUs (Intel Xeon), summing to 60 min.", "r²SCAN+rVV10 single point, 12 runs (spin-polarised): from 21 s (24 atoms, 18 k-points, light settings) to 6.5 min (24 atoms, 54 k-points) on 16 vCPUs, summing to 22 min.", "r²SCAN+rVV10 single point (24 atoms, 30 k-points, spin-polarised): 3.5 min on 8 vCPUs (Intel Xeon).", "r²SCAN+rVV10 relaxation, 3 runs (spin-polarised): from 84 s (12 atoms, 60 k-points, 2 steps) to 4.0 min (12 atoms, 48 k-points, 11 steps) on 16 vCPUs (Intel Xeon), summing to 7.5 min.", "r²SCAN+rVV10 relaxation (24 atoms, 30 k-points, spin-polarised, 2 steps): 3.9 min on 32 vCPUs (Intel Xeon).", "r²SCAN+rVV10 relaxation (12 atoms, 60 k-points, spin-polarised, 6 steps): 11 min on 4 vCPUs (Intel Xeon).", "r²SCAN+rVV10 search for the lowest filling of the orbitals, 2 runs (24 atoms, 5 k-points, spin-polarised, light settings): 2.3 to 3.3 min each on 8 vCPUs (Intel Xeon).", "r²SCAN+rVV10 search for the lowest filling of the orbitals, 4 runs (spin-polarised, light settings): from 63 s (12 atoms, 8 k-points) to 4.0 min (24 atoms, 5 k-points) on 4 vCPUs (Intel Xeon), summing to 9.2 min.", "r²SCAN+rVV10 single point with band energies, 2 runs (24 atoms, 54 k-points, spin-polarised): 3.1 min (bands at 64 k-points) and 5.9 min (bands at 90 k-points) on 16 vCPUs (Intel Xeon).", "r²SCAN+rVV10 single point with band energies (24 atoms, 54 k-points, bands at 15 k-points, spin-polarised): 7.4 min on 4 vCPUs (Intel Xeon).", "Together these used 19 vCPU-hours."]}}